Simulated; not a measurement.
{"formula": "V3O3(PO4)", "space_group": "R3m", "property": "effective masses", "method": {"name": "r²SCAN+U without spin–orbit coupling or phonons, as the bare bands' conductivity masses, averaged over each edge's carriers at 300 K", "program": "The DFT code and BoltzTraP2 26.3.1"}, "notes": ["A carrier's mass is the harmonic mean over directions.", "The distance to the next band is the least at one k-point, among the states within 0.1 eV of the edge.", "A density-of-states mass is that of one band with both spins which would hold as many carriers.", "The moments are held in their order, which a real crystal may have lost at 300 K. Another order, even of nearly the same energy, can halve or double a heavy mass.", "These masses can depend strongly on the U, and with the same U two codes differed by a quarter in one of our tests. Real carriers in such a crystal may hop as small polarons, which are left out.", "Coordinates of k are in the reciprocal axes of the conventional cell.", "The remaining notes are on the crystal's structure and ground state.", "In our tests on oxides, the gap in r²SCAN with a U missed measured ones by 0.5 eV on average, and was about as often too wide as too narrow.", "r²SCAN+U can choose the wrong magnetic order, or give one to a crystal that really has none."], "caution": "Some of these results are doubtful; see the notes after them.", "structure": {"cell": {"a": 8.012, "c": 6.942}, "sites": [["V", "9b", 0.1278, 0.8722, 0], ["P", "3a", 0, 0, 0.5945], ["O", "3a", 0, 0, 0.8233], ["O", "9b", 0.2098, 0.7902, 0.7733], ["O", "9b", 0.2278, 0.7722, 0.2019]], "relaxed_in": "r²SCAN+U (U = 1 eV on V)", "starting_structure": "a calculated one from the Open Quantum Materials Database"}, "values": {"electron_mass_mₑ": 4.3, "electron_masses_by_direction_mₑ": {"in the ab plane": 4.0, "along c": 5.0}, "electron_density_of_states_mass_mₑ": 8.9, "effective_density_of_conduction_states_at_300_K_per_cm3": 6.7e+20, "conduction_bottom_at": "Γ", "distance_to_the_next_conduction_band_of_its_spin_eV": 0.0, "distance_to_the_conduction_bottom_of_the_other_spin_eV": 1.29, "hole_mass_mₑ": 4.5, "hole_masses_by_direction_mₑ": {"in the ab plane": 4.9, "along c": 3.8}, "hole_density_of_states_mass_mₑ": 4.6, "effective_density_of_valence_states_at_300_K_per_cm3": 2.5e+20, "valence_top_at": "zone-boundary point k = (0, 1, 0.5)", "distance_to_the_next_valence_band_of_its_spin_eV": 0.0, "distance_to_the_valence_top_of_the_other_spin_eV": 2.51}, "ground_state": {"method": "r²SCAN+U", "program": "dft", "energy_above_hull_meV_per_atom": 20, "magnetic_order": "ferromagnetic"}, "notes_on_the_results": {"notes": ["Two bands of one spin meet at the conduction bottom.", "Two bands of one spin meet at the valence top.", "HSE06 puts the conduction bottom at zone-boundary point k = (0.5, 0, 0.5), so the electrons' masses may differ from these.", "The gap of these bands, 1.32 eV, is well under HSE06's, 2.80, but HSE06 can overstate the gaps of such compounds, so either may be the nearer."], "on_the_method": {"known_error": "We have no test on magnets or on bands as narrow as its electrons' and holes', whose masses depend strongly on the functional and the U, and whose real carriers often hop as small polarons."}}, "run_times": {"this_property": ["r²SCAN+U single point with band energies, 5 runs (11 atoms, 432 k-points, spin-polarised): from 14 s (bands at 55 k-points) to 32 s (bands at 320 k-points) on 16 vCPUs (AMD EPYC), summing to 2.2 min.", "BoltzTraP2, band interpolation and Boltzmann transport (11 atoms, 7 bands, 496 irreducible k-points): 10 s on 4 vCPUs (AMD EPYC).", "Together these used 35 vCPU-minutes."]}}